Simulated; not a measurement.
{"material": "amorphous Ti₀.₉Sn₀.₁O₂ on GaN", "family": "amorphous insulators on GaN and silicon carbide", "design": {"channel": "GaN", "host": "Ti", "guest": "Sn", "share": 0.1, "nitrogen": 0}, "what": "one periodic stack of amorphous Ti₀.₉Sn₀.₁O₂ and GaN(0001), with two interfaces", "formula": "Ga120Sn4Ti33H18N120O83", "method": "Quenched from the melt with the learned potential PET-MAD, and partly relaxed in r²SCAN with the channel's inner planes held. The barriers use this stack's line-up, HSE06 edges for the channel, and dielectric-dependent PBE0 edges for the vibrating glass. The channel is two mirrored halves, whose backs are capped with hydrogen and face each other across a gap.", "check_against_measurements": {"summary": "Barriers for holes were compared with 18 photoemission values from three groups, mostly of simple oxides on GaN. A change of insulator within one group's values was 0.63 eV off, against 1.03 eV for predicting no change, but among the metal oxides alone it was hardly better than predicting no change. Barriers for electrons failed the same check (1.6 eV off, no better than no change), and oxynitrides, the interface's own dipole and the other properties are unchecked.", "properties": {"barrier for holes": {"bar": "missed, with an error in a change of 0.63 eV, where 0.5 was allowed and predicting no change gives 1.03", "least_change_taken_as_resolved": "0.65 eV"}}, "failed": {"barrier for electrons": "an error in a change of 1.63 eV, against a bar of 0.50 and 1.60 for predicting no change"}}, "known_limit": "Against 12 measured cases on GaN and SiC, ten of this method's conduction edges were within about 0.8 eV, as often high as low. MgO's was about 3 eV too low, and that of an oxide of Al and Ti 1.5 eV too high. So a change in the barrier for electrons between insulators was no better than predicting none.", "caveats": ["By our own rule, a cell is partly crystallised if its cations' strongest Bragg peak is over half a perfect crystal's. Glassy ones have 0.15 to 0.4 of it, and some lie between.", "The hybrid's gaps of these glasses can miss those of real films by about 2 eV either way. Silica's is 9.9 eV against a measured 8.9 (Afanas'ev and Stesmans, 2000), and MgO's barriers on GaN are 2.3 eV for holes and 0.1 for electrons, against a measured 1.2 and 2.8 (Supardan and colleagues, 2019)."], "against_photoemission": "This very pair wasn't compared. In the check's TiO₂ on GaN, the insulator's conduction edge over the channel's valence edge is 0.53 eV above one group's measured value, and the barrier for holes is 0.34 eV above one group's measured value. This design may miss by another amount.", "quench_ps": 13.8, "partly_crystallised": false, "strongest_bragg_peak_of_the_cations": 0.228, "barriers_ev": {"electrons": 0.573, "holes": 0.964}, "r2scan_gap_at_one_k_point_ev": 2.182, "largest_force_left_ev_angstrom": 0.077, "structure_from_learned_potential": {"lattice_angstrom": [[9.567, 5.524, 0.0], [-9.567, 5.524, 0.0], [0.0, 0.0, 45.93]], "sites_fractional": [["Ga", 0.9996, 0.4983, 0.6097], ["Ga", 0.1669, 0.8359, 0.6091], ["Ga", 0.9998, 0.0012, 0.6113], ["Ga", 0.1617, 0.3284, 0.6114], ["Ga", 0.3294, 0.6674, 0.6122], ["Ga", 0.3319, 0.1673, 0.6127], ["Ga", 0.4956, 0.4965, 0.6119], ["Ga", 0.6635, 0.8327, 0.611], ["Ga", 0.4965, 0.9974, 0.6093], ["Ga", 0.6667, 0.3332, 0.6077], ["Ga", 0.8365, 0.6647, 0.6115], ["Ga", 0.8308, 0.1638, 0.6089], ["N", 0.1643, 0.6673, 0.5967], ["N", 0.3337, 0.0042, 0.5961], ["N", 0.1664, 0.1661, 0.5967], ["N", 0.3288, 0.4997, 0.5982], ["N", 0.4957, 0.8287, 0.5964], ["N", 0.4977, 0.332, 0.5971], ["N", 0.6658, 0.6641, 0.5991], ["N", 0.8324, 0.9972, 0.5968], ["N", 0.6639, 0.1628, 0.5958], ["N", 0.8351, 0.5006, 0.5955], ["N", 0.9988, 0.8349, 0.5969], ["N", 0.9984, 0.3299, 0.596], ["Ga", 0.1668, 0.6668, 0.5543], ["Ga", 0.3337, 0.0015, 0.5541], ["Ga", 0.1669, 0.1666, 0.5546], ["Ga", 0.3324, 0.5001, 0.5552], ["Ga", 0.4991, 0.8322, 0.5543], ["Ga", 0.4987, 0.3327, 0.5545], ["Ga", 0.6666, 0.6661, 0.5553], ["Ga", 0.8336, 0.9994, 0.5543], ["Ga", 0.6663, 0.1658, 0.5537], ["Ga", 0.8343, 0.5008, 0.5538], ["Ga", 0.9997, 0.8338, 0.5545], ["Ga", 0.0003, 0.3329, 0.554], ["N", 0.0, 0.5, 0.5404], ["N", 0.1667, 0.8333, 0.5404], ["N", 0.0, 0.0, 0.5404], ["N", 0.1667, 0.3333, 0.5404], ["N", 0.3333, 0.6667, 0.5404], ["N", 0.3333, 0.1667, 0.5404], ["N", 0.5, 0.5, 0.5404], ["N", 0.6667, 0.8333, 0.5404], ["N", 0.5, 0.0, 0.5404], ["N", 0.6667, 0.3333, 0.5404], ["N", 0.8333, 0.6667, 0.5404], ["N", 0.8333, 0.1667, 0.5404], ["Ga", 0.0, 0.5, 0.4978], ["Ga", 0.1667, 0.8333, 0.4978], ["Ga", 0.0, 0.0, 0.4978], ["Ga", 0.1667, 0.3333, 0.4978], ["Ga", 0.3333, 0.6667, 0.4978], ["Ga", 0.3333, 0.1667, 0.4978], ["Ga", 0.5, 0.5, 0.4978], ["Ga", 0.6667, 0.8333, 0.4978], ["Ga", 0.5, 0.0, 0.4978], ["Ga", 0.6667, 0.3333, 0.4978], ["Ga", 0.8333, 0.6667, 0.4978], ["Ga", 0.8333, 0.1667, 0.4978], ["N", 0.1667, 0.6667, 0.4838], ["N", 0.3333, 1.0, 0.4838], ["N", 0.1667, 0.1667, 0.4838], ["N", 0.3333, 0.5, 0.4838], ["N", 0.5, 0.8333, 0.4838], ["N", 0.5, 0.3333, 0.4838], ["N", 0.6667, 0.6667, 0.4838], ["N", 0.8333, 1.0, 0.4838], ["N", 0.6667, 0.1667, 0.4838], ["N", 0.8333, 0.5, 0.4838], ["N", 0.0, 0.8333, 0.4838], ["N", 1.0, 0.3333, 0.4838], ["Ga", 0.1667, 0.6667, 0.4412], ["Ga", 0.3333, 1.0, 0.4412], ["Ga", 0.1667, 0.1667, 0.4412], ["Ga", 0.3333, 0.5, 0.4412], ["Ga", 0.5, 0.8333, 0.4412], ["Ga", 0.5, 0.3333, 0.4412], ["Ga", 0.6667, 0.6667, 0.4412], ["Ga", 0.8333, 1.0, 0.4412], ["Ga", 0.6667, 0.1667, 0.4412], ["Ga", 0.8333, 0.5, 0.4412], ["Ga", 0.0, 0.8333, 0.4412], ["Ga", 1.0, 0.3333, 0.4412], ["N", 0.0, 0.5, 0.4273], ["N", 0.1667, 0.8333, 0.4273], ["N", 0.0, 0.0, 0.4273], ["N", 0.1667, 0.3333, 0.4273], ["N", 0.3333, 0.6667, 0.4273], ["N", 0.3333, 0.1667, 0.4273], ["N", 0.5, 0.5, 0.4273], ["N", 0.6667, 0.8333, 0.4273], ["N", 0.5, 0.0, 0.4273], ["N", 0.6667, 0.3333, 0.4273], ["N", 0.8333, 0.6667, 0.4273], ["N", 0.8333, 0.1667, 0.4273], ["Ga", 0.0, 0.5, 0.3847], ["Ga", 0.1667, 0.8333, 0.3847], ["Ga", 0.0, 0.0, 0.3847], ["Ga", 0.1667, 0.3333, 0.3847], ["Ga", 0.3333, 0.6667, 0.3847], ["Ga", 0.3333, 0.1667, 0.3847], ["Ga", 0.5, 0.5, 0.3847], ["Ga", 0.6667, 0.8333, 0.3847], ["Ga", 0.5, 0.0, 0.3847], ["Ga", 0.6667, 0.3333, 0.3847], ["Ga", 0.8333, 0.6667, 0.3847], ["Ga", 0.8333, 0.1667, 0.3847], ["N", 0.1667, 0.6667, 0.3708], ["N", 0.3333, 1.0, 0.3708], ["N", 0.1667, 0.1667, 0.3708], ["N", 0.3333, 0.5, 0.3708], ["N", 0.5, 0.8333, 0.3708], ["N", 0.5, 0.3333, 0.3708], ["N", 0.6667, 0.6667, 0.3708], ["N", 0.8333, 1.0, 0.3708], ["N", 0.6667, 0.1667, 0.3708], ["N", 0.8333, 0.5, 0.3708], ["N", 0.0, 0.8333, 0.3708], ["N", 1.0, 0.3333, 0.3708], ["H", 0.3333, 1.0, 0.3485], ["H", 0.1667, 0.1667, 0.3485], ["H", 0.3333, 0.5, 0.3485], ["H", 0.5, 0.8333, 0.3485], ["H", 0.6667, 0.6667, 0.3485], ["H", 0.6667, 0.1667, 0.3485], ["H", 0.8333, 0.5, 0.3485], ["H", 0.0, 0.8333, 0.3485], ["H", 1.0, 0.3333, 0.3485], ["Ga", 0.9946, 0.496, 0.0001], ["Ga", 0.1711, 0.838, 0.9981], ["Ga", 0.9964, 0.9984, 0.9995], ["Ga", 0.1583, 0.327, 0.9982], ["Ga", 0.3296, 0.663, 0.9997], ["Ga", 0.3293, 0.1694, 0.0005], ["Ga", 0.4957, 0.4949, 0.999], ["Ga", 0.6595, 0.8294, 0.0014], ["Ga", 0.4995, 0.0018, 0.0026], ["Ga", 0.6621, 0.3314, 0.0007], ["Ga", 0.8319, 0.6721, 0.996], ["Ga", 0.8329, 0.1666, 0.0044], ["N", 0.1633, 0.6661, 0.0123], ["N", 0.3329, 0.0047, 0.0143], ["N", 0.1601, 0.1642, 0.0141], ["N", 0.3271, 0.4932, 0.0128], ["N", 0.4939, 0.8304, 0.015], ["N", 0.4966, 0.3334, 0.0148], ["N", 0.6634, 0.6636, 0.013], ["N", 0.8286, 0.9935, 0.0146], ["N", 0.6659, 0.1687, 0.0156], ["N", 0.8297, 0.5037, 0.012], ["N", 0.001, 0.8325, 0.0124], ["N", 0.0004, 0.3345, 0.0155], ["Ga", 0.1665, 0.667, 0.0557], ["Ga", 0.3327, 0.0007, 0.0566], ["Ga", 0.1656, 0.1666, 0.0563], ["Ga", 0.3324, 0.4985, 0.0557], ["Ga", 0.4992, 0.8325, 0.057], ["Ga", 0.4994, 0.3335, 0.0567], ["Ga", 0.6667, 0.6657, 0.0558], ["Ga", 0.8332, 0.9984, 0.0569], ["Ga", 0.6664, 0.1673, 0.0575], ["Ga", 0.8329, 0.5013, 0.0555], ["Ga", 0.0001, 0.8328, 0.0554], ["Ga", 0.0015, 0.3343, 0.0572], ["N", 0.0, 0.5, 0.0705], ["N", 0.1667, 0.8333, 0.0705], ["N", 0.0, 0.0, 0.0705], ["N", 0.1667, 0.3333, 0.0705], ["N", 0.3333, 0.6667, 0.0705], ["N", 0.3333, 0.1667, 0.0705], ["N", 0.5, 0.5, 0.0705], ["N", 0.6667, 0.8333, 0.0705], ["N", 0.5, 0.0, 0.0705], ["N", 0.6667, 0.3333, 0.0705], ["N", 0.8333, 0.6667, 0.0705], ["N", 0.8333, 0.1667, 0.0705], ["Ga", 0.0, 0.5, 0.1131], ["Ga", 0.1667, 0.8333, 0.1131], ["Ga", 0.0, 0.0, 0.1131], ["Ga", 0.1667, 0.3333, 0.1131], ["Ga", 0.3333, 0.6667, 0.1131], ["Ga", 0.3333, 0.1667, 0.1131], ["Ga", 0.5, 0.5, 0.1131], ["Ga", 0.6667, 0.8333, 0.1131], ["Ga", 0.5, 0.0, 0.1131], ["Ga", 0.6667, 0.3333, 0.1131], ["Ga", 0.8333, 0.6667, 0.1131], ["Ga", 0.8333, 0.1667, 0.1131], ["N", 0.1667, 0.6667, 0.127], ["N", 0.3333, 1.0, 0.127], ["N", 0.1667, 0.1667, 0.127], ["N", 0.3333, 0.5, 0.127], ["N", 0.5, 0.8333, 0.127], ["N", 0.5, 0.3333, 0.127], ["N", 0.6667, 0.6667, 0.127], ["N", 0.8333, 1.0, 0.127], ["N", 0.6667, 0.1667, 0.127], ["N", 0.8333, 0.5, 0.127], ["N", 0.0, 0.8333, 0.127], ["N", 1.0, 0.3333, 0.127], ["Ga", 0.1667, 0.6667, 0.1696], ["Ga", 0.3333, 1.0, 0.1696], ["Ga", 0.1667, 0.1667, 0.1696], ["Ga", 0.3333, 0.5, 0.1696], ["Ga", 0.5, 0.8333, 0.1696], ["Ga", 0.5, 0.3333, 0.1696], ["Ga", 0.6667, 0.6667, 0.1696], ["Ga", 0.8333, 1.0, 0.1696], ["Ga", 0.6667, 0.1667, 0.1696], ["Ga", 0.8333, 0.5, 0.1696], ["Ga", 0.0, 0.8333, 0.1696], ["Ga", 1.0, 0.3333, 0.1696], ["N", 0.0, 0.5, 0.1836], ["N", 0.1667, 0.8333, 0.1836], ["N", 0.0, 0.0, 0.1836], ["N", 0.1667, 0.3333, 0.1836], ["N", 0.3333, 0.6667, 0.1836], ["N", 0.3333, 0.1667, 0.1836], ["N", 0.5, 0.5, 0.1836], ["N", 0.6667, 0.8333, 0.1836], ["N", 0.5, 0.0, 0.1836], ["N", 0.6667, 0.3333, 0.1836], ["N", 0.8333, 0.6667, 0.1836], ["N", 0.8333, 0.1667, 0.1836], ["Ga", 0.0, 0.5, 0.2262], ["Ga", 0.1667, 0.8333, 0.2262], ["Ga", 0.0, 0.0, 0.2262], ["Ga", 0.1667, 0.3333, 0.2262], ["Ga", 0.3333, 0.6667, 0.2262], ["Ga", 0.3333, 0.1667, 0.2262], ["Ga", 0.5, 0.5, 0.2262], ["Ga", 0.6667, 0.8333, 0.2262], ["Ga", 0.5, 0.0, 0.2262], ["Ga", 0.6667, 0.3333, 0.2262], ["Ga", 0.8333, 0.6667, 0.2262], ["Ga", 0.8333, 0.1667, 0.2262], ["N", 0.1667, 0.6667, 0.2401], ["N", 0.3333, 1.0, 0.2401], ["N", 0.1667, 0.1667, 0.2401], ["N", 0.3333, 0.5, 0.2401], ["N", 0.5, 0.8333, 0.2401], ["N", 0.5, 0.3333, 0.2401], ["N", 0.6667, 0.6667, 0.2401], ["N", 0.8333, 1.0, 0.2401], ["N", 0.6667, 0.1667, 0.2401], ["N", 0.8333, 0.5, 0.2401], ["N", 0.0, 0.8333, 0.2401], ["N", 1.0, 0.3333, 0.2401], ["H", 0.3333, 1.0, 0.2623], ["H", 0.1667, 0.1667, 0.2623], ["H", 0.3333, 0.5, 0.2623], ["H", 0.5, 0.8333, 0.2623], ["H", 0.6667, 0.6667, 0.2623], ["H", 0.6667, 0.1667, 0.2623], ["H", 0.8333, 0.5, 0.2623], ["H", 0.0, 0.8333, 0.2623], ["H", 1.0, 0.3333, 0.2623], ["O", 0.0877, 0.3284, 0.7997], ["Ti", 0.1628, 0.9939, 0.6728], ["O", 0.5394, 0.9858, 0.8084], ["Ti", 0.3757, 0.1954, 0.8436], ["O", 0.2676, 0.2552, 0.7645], ["O", 0.9302, 0.8043, 0.7846], ["O", 0.2885, 0.1197, 0.8097], ["O", 0.1106, 0.7255, 0.8671], ["O", 0.1661, 0.9757, 0.7527], ["O", 0.5312, 0.1711, 0.8494], ["O", 0.701, 0.5872, 0.6956], ["O", 0.2288, 0.877, 0.9598], ["O", 0.2533, 0.7912, 0.751], ["O", 0.0056, 0.0029, 0.9589], ["Ti", 0.3702, 0.8425, 0.7837], ["O", 0.8414, 0.1614, 0.9651], ["O", 0.5008, 0.3849, 0.8325], ["Ti", 0.3255, 0.348, 0.676], ["O", 0.0196, 0.5342, 0.8158], ["Sn", 0.2006, 0.6722, 0.833], ["O", 0.6388, 0.8226, 0.9602], ["O", 0.0132, 0.0117, 0.652], ["O", 0.3264, 0.6816, 0.7983], ["O", 0.1129, 0.2901, 0.9577], ["O", 0.1394, 0.4448, 0.9137], ["Ti", 0.285, 0.1598, 0.7363], ["Ti", 0.8366, 0.3442, 0.7295], ["O", 0.7317, 0.1628, 0.7466], ["O", 0.0219, 0.8741, 0.8347], ["Ti", 0.6665, 0.9899, 0.6742], ["O", 0.5258, 0.9353, 0.7559], ["O", 0.2968, 0.6778, 0.6522], ["Ti", 0.8454, 0.0953, 0.8787], ["O", 0.0847, 0.9729, 0.9104], ["O", 0.2326, 0.2798, 0.8449], ["O", 0.8116, 0.0151, 0.6965], ["Ti", 0.1485, 0.5217, 0.6804], ["O", 0.9519, 0.5203, 0.9064], ["O", 0.2221, 0.8471, 0.8061], ["Ti", 0.4758, 0.8204, 0.8845], ["O", 0.0413, 0.1938, 0.8935], ["O", 0.1489, 0.3042, 0.652], ["O", 0.3242, 0.2173, 0.9617], ["O", 0.8801, 0.6599, 0.6498], ["O", 0.8794, 0.4756, 0.6955], ["O", 0.4523, 0.4573, 0.6508], ["Ti", 0.6491, 0.1138, 0.84], ["Ti", 0.1819, 0.2335, 0.8036], ["Sn", 0.6959, 0.018, 0.9399], ["O", 0.3818, 0.7963, 0.8526], ["O", 0.7695, 0.2109, 0.8038], ["Sn", 0.9931, 0.1565, 0.6793], ["O", 0.3039, 0.313, 0.9059], ["O", 0.449, 0.1412, 0.7387], ["O", 0.9558, 0.6744, 0.7365], ["O", 0.3505, 0.65, 0.9601], ["O", 0.9717, 0.4486, 0.9612], ["O", 0.4837, 0.9753, 0.649], ["Ti", 0.8236, 0.328, 0.6684], ["O", 0.3055, 0.1664, 0.653], ["Ti", 0.5535, 0.0693, 0.7263], ["O", 0.2904, 0.7708, 0.9088], ["Ti", 0.373, 0.9475, 0.9345], ["Ti", 0.8076, 0.5481, 0.8959], ["O", 0.2811, 0.9607, 0.6992], ["Ti", 0.6792, 0.5237, 0.8284], ["O", 0.6871, 0.1895, 0.6954], ["O", 0.0406, 0.0614, 0.8], ["O", 0.778, 0.51, 0.8581], ["O", 0.1863, 0.5236, 0.8639], ["O", 0.172, 0.6853, 0.697], ["O", 0.0187, 0.8407, 0.6945], ["Ti", 0.088, 0.8821, 0.872], ["Ti", 0.9753, 0.3261, 0.9377], ["O", 0.8757, 0.9854, 0.8519], ["Ti", 0.8509, 0.886, 0.8197], ["Ti", 0.4929, 0.6523, 0.9425], ["Ti", 0.9516, 0.3723, 0.798], ["O", 0.0069, 0.4636, 0.6489], ["O", 0.7662, 0.9478, 0.7924], ["Ti", 0.1954, 0.3488, 0.881], ["O", 0.9546, 0.4144, 0.7588], ["O", 0.8411, 0.7192, 0.9564], ["Ti", 0.9004, 0.8568, 0.9289], ["O", 0.1988, 0.8743, 0.6487], ["O", 0.8264, 0.1608, 0.65], ["O", 0.2744, 0.4763, 0.6923], ["O", 0.8364, 0.2189, 0.8556], ["O", 0.5205, 0.0033, 0.963], ["O", 0.7673, 0.5081, 0.796], ["O", 0.6559, 0.8607, 0.65], ["Ti", 0.8258, 0.6348, 0.7667], ["O", 0.4906, 0.6776, 0.9031], ["O", 0.6169, 0.3083, 0.9619], ["Ti", 0.5019, 0.3079, 0.936], ["Ti", 0.3356, 0.8477, 0.6731], ["O", 0.8019, 0.9428, 0.9146], ["Ti", 0.8847, 0.6514, 0.6879], ["Ti", 0.1413, 0.8151, 0.7277], ["O", 0.9843, 0.3257, 0.6974], ["Ti", 0.1386, 0.5989, 0.8969], ["O", 0.6577, 0.6067, 0.7529], ["O", 0.5334, 0.955, 0.9133], ["O", 0.7025, 0.3406, 0.6464], ["Ti", 0.6838, 0.042, 0.7812], ["O", 0.1631, 0.1478, 0.7003], ["O", 0.5009, 0.9142, 0.6991], ["Sn", 0.1617, 0.1579, 0.9337], ["O", 0.7142, 0.7053, 0.8269], ["O", 0.711, 0.4057, 0.7382], ["O", 0.8179, 0.1938, 0.9137], ["O", 0.891, 0.744, 0.8958], ["Ti", 0.6025, 0.474, 0.7247], ["O", 0.2528, 0.0354, 0.866], ["O", 0.4153, 0.1218, 0.922], ["O", 0.6324, 0.4364, 0.9104], ["Ti", 0.1187, 0.9347, 0.797], ["O", 0.6427, 0.9775, 0.8656], ["O", 0.4212, 0.3415, 0.7109], ["O", 0.5041, 0.503, 0.9576]]}, "structure_after_r2scan": {"lattice_angstrom": [[9.567, 5.524, 0.0], [-9.567, 5.524, 0.0], [0.0, 0.0, 45.93]], "sites_fractional": [["Ga", 0.0008, 0.4988, 0.6099], ["Ga", 0.168, 0.8365, 0.6093], ["Ga", 0.0003, 0.0013, 0.6117], ["Ga", 0.1626, 0.3286, 0.6117], ["Ga", 0.3306, 0.6679, 0.612], ["Ga", 0.3323, 0.1675, 0.6128], ["Ga", 0.4962, 0.4966, 0.6122], ["Ga", 0.6643, 0.8329, 0.6112], ["Ga", 0.4977, 0.9981, 0.6094], ["Ga", 0.6676, 0.3335, 0.6082], ["Ga", 0.8365, 0.6649, 0.6112], ["Ga", 0.8318, 0.1646, 0.6092], ["N", 0.1655, 0.6681, 0.5968], ["N", 0.3345, 0.0045, 0.5963], ["N", 0.1667, 0.1662, 0.5969], ["N", 0.3296, 0.4996, 0.5984], ["N", 0.497, 0.8295, 0.5965], ["N", 0.4985, 0.3323, 0.5973], ["N", 0.6658, 0.6643, 0.599], ["N", 0.8332, 0.9979, 0.597], ["N", 0.6652, 0.1637, 0.596], ["N", 0.8361, 0.5008, 0.5957], ["N", 0.9998, 0.8354, 0.5972], ["N", 0.9994, 0.3304, 0.5962], ["Ga", 0.1668, 0.6669, 0.5543], ["Ga", 0.3338, 0.0016, 0.5542], ["Ga", 0.1669, 0.1666, 0.5547], ["Ga", 0.3325, 0.5, 0.5552], ["Ga", 0.4993, 0.8324, 0.5543], ["Ga", 0.4988, 0.3327, 0.5547], ["Ga", 0.6665, 0.6661, 0.5553], ["Ga", 0.8338, 0.9996, 0.5545], ["Ga", 0.6665, 0.1659, 0.5538], ["Ga", 0.8344, 0.5007, 0.5539], ["Ga", 0.9999, 0.834, 0.5546], ["Ga", 0.0004, 0.3329, 0.5541], ["N", 0.0, 0.5, 0.5404], ["N", 0.1667, 0.8333, 0.5404], ["N", 0.0, 0.0, 0.5404], ["N", 0.1667, 0.3333, 0.5404], ["N", 0.3333, 0.6667, 0.5404], ["N", 0.3333, 0.1667, 0.5404], ["N", 0.5, 0.5, 0.5404], ["N", 0.6667, 0.8333, 0.5404], ["N", 0.5, 0.0, 0.5404], ["N", 0.6667, 0.3333, 0.5404], ["N", 0.8333, 0.6667, 0.5404], ["N", 0.8333, 0.1667, 0.5404], ["Ga", 0.0, 0.5, 0.4978], ["Ga", 0.1667, 0.8333, 0.4978], ["Ga", 0.0, 0.0, 0.4978], ["Ga", 0.1667, 0.3333, 0.4978], ["Ga", 0.3333, 0.6667, 0.4978], ["Ga", 0.3333, 0.1667, 0.4978], ["Ga", 0.5, 0.5, 0.4978], ["Ga", 0.6667, 0.8333, 0.4978], ["Ga", 0.5, 0.0, 0.4978], ["Ga", 0.6667, 0.3333, 0.4978], ["Ga", 0.8333, 0.6667, 0.4978], ["Ga", 0.8333, 0.1667, 0.4978], ["N", 0.1667, 0.6667, 0.4838], ["N", 0.3333, 1.0, 0.4838], ["N", 0.1667, 0.1667, 0.4838], ["N", 0.3333, 0.5, 0.4838], ["N", 0.5, 0.8333, 0.4838], ["N", 0.5, 0.3333, 0.4838], ["N", 0.6667, 0.6667, 0.4838], ["N", 0.8333, 1.0, 0.4838], ["N", 0.6667, 0.1667, 0.4838], ["N", 0.8333, 0.5, 0.4838], ["N", 0.0, 0.8333, 0.4838], ["N", 1.0, 0.3333, 0.4838], ["Ga", 0.1667, 0.6667, 0.4412], ["Ga", 0.3333, 1.0, 0.4412], ["Ga", 0.1667, 0.1667, 0.4412], ["Ga", 0.3333, 0.5, 0.4412], ["Ga", 0.5, 0.8333, 0.4412], ["Ga", 0.5, 0.3333, 0.4412], ["Ga", 0.6667, 0.6667, 0.4412], ["Ga", 0.8333, 1.0, 0.4412], ["Ga", 0.6667, 0.1667, 0.4412], ["Ga", 0.8333, 0.5, 0.4412], ["Ga", 0.0, 0.8333, 0.4412], ["Ga", 1.0, 0.3333, 0.4412], ["N", 0.0, 0.5, 0.4273], ["N", 0.1667, 0.8333, 0.4273], ["N", 0.0, 0.0, 0.4273], ["N", 0.1667, 0.3333, 0.4273], ["N", 0.3333, 0.6667, 0.4273], ["N", 0.3333, 0.1667, 0.4273], ["N", 0.5, 0.5, 0.4273], ["N", 0.6667, 0.8333, 0.4273], ["N", 0.5, 0.0, 0.4273], ["N", 0.6667, 0.3333, 0.4273], ["N", 0.8333, 0.6667, 0.4273], ["N", 0.8333, 0.1667, 0.4273], ["Ga", 0.0, 0.5, 0.3847], ["Ga", 0.1667, 0.8333, 0.3847], ["Ga", 0.0, 0.0, 0.3847], ["Ga", 0.1667, 0.3333, 0.3847], ["Ga", 0.3333, 0.6667, 0.3847], ["Ga", 0.3333, 0.1667, 0.3847], ["Ga", 0.5, 0.5, 0.3847], ["Ga", 0.6667, 0.8333, 0.3847], ["Ga", 0.5, 0.0, 0.3847], ["Ga", 0.6667, 0.3333, 0.3847], ["Ga", 0.8333, 0.6667, 0.3847], ["Ga", 0.8333, 0.1667, 0.3847], ["N", 0.1667, 0.6667, 0.3708], ["N", 0.3333, 1.0, 0.3708], ["N", 0.1667, 0.1667, 0.3708], ["N", 0.3333, 0.5, 0.3708], ["N", 0.5, 0.8333, 0.3708], ["N", 0.5, 0.3333, 0.3708], ["N", 0.6667, 0.6667, 0.3708], ["N", 0.8333, 1.0, 0.3708], ["N", 0.6667, 0.1667, 0.3708], ["N", 0.8333, 0.5, 0.3708], ["N", 0.0, 0.8333, 0.3708], ["N", 1.0, 0.3333, 0.3708], ["H", 0.3333, 1.0, 0.3485], ["H", 0.1667, 0.1667, 0.3485], ["H", 0.3333, 0.5, 0.3485], ["H", 0.5, 0.8333, 0.3485], ["H", 0.6667, 0.6667, 0.3485], ["H", 0.6667, 0.1667, 0.3485], ["H", 0.8333, 0.5, 0.3485], ["H", 0.0, 0.8333, 0.3485], ["H", 1.0, 0.3333, 0.3485], ["Ga", 0.9986, 0.4974, 0.0002], ["Ga", 0.1758, 0.8405, 0.998], ["Ga", 0.0009, 0.0002, 0.9994], ["Ga", 0.1622, 0.3283, 0.9984], ["Ga", 0.3338, 0.6649, 0.9999], ["Ga", 0.3334, 0.1716, 0.0005], ["Ga", 0.4996, 0.4972, 0.9992], ["Ga", 0.6638, 0.8321, 0.0013], ["Ga", 0.503, 0.003, 0.0022], ["Ga", 0.6653, 0.3329, 0.0009], ["Ga", 0.8362, 0.6742, 0.9965], ["Ga", 0.8363, 0.1683, 0.0043], ["N", 0.1673, 0.6681, 0.0123], ["N", 0.3373, 0.0068, 0.0143], ["N", 0.1642, 0.1658, 0.0141], ["N", 0.3307, 0.4949, 0.0129], ["N", 0.4978, 0.8322, 0.015], ["N", 0.5002, 0.3354, 0.0148], ["N", 0.6672, 0.666, 0.0131], ["N", 0.8331, 0.9958, 0.0145], ["N", 0.6692, 0.17, 0.0156], ["N", 0.8334, 0.505, 0.0121], ["N", 0.0053, 0.8347, 0.0125], ["N", 0.004, 0.3356, 0.0155], ["Ga", 0.167, 0.6674, 0.0557], ["Ga", 0.3334, 0.001, 0.0565], ["Ga", 0.1661, 0.1668, 0.0563], ["Ga", 0.3327, 0.4986, 0.0558], ["Ga", 0.4996, 0.8329, 0.057], ["Ga", 0.4997, 0.3337, 0.0567], ["Ga", 0.6671, 0.666, 0.0559], ["Ga", 0.8336, 0.9986, 0.0569], ["Ga", 0.6666, 0.1674, 0.0574], ["Ga", 0.8333, 0.5015, 0.0555], ["Ga", 0.0007, 0.8332, 0.0554], ["Ga", 0.0019, 0.3344, 0.0572], ["N", 0.0, 0.5, 0.0705], ["N", 0.1667, 0.8333, 0.0705], ["N", 0.0, 0.0, 0.0705], ["N", 0.1667, 0.3333, 0.0705], ["N", 0.3333, 0.6667, 0.0705], ["N", 0.3333, 0.1667, 0.0705], ["N", 0.5, 0.5, 0.0705], ["N", 0.6667, 0.8333, 0.0705], ["N", 0.5, 0.0, 0.0705], ["N", 0.6667, 0.3333, 0.0705], ["N", 0.8333, 0.6667, 0.0705], ["N", 0.8333, 0.1667, 0.0705], ["Ga", 0.0, 0.5, 0.1131], ["Ga", 0.1667, 0.8333, 0.1131], ["Ga", 0.0, 0.0, 0.1131], ["Ga", 0.1667, 0.3333, 0.1131], ["Ga", 0.3333, 0.6667, 0.1131], ["Ga", 0.3333, 0.1667, 0.1131], ["Ga", 0.5, 0.5, 0.1131], ["Ga", 0.6667, 0.8333, 0.1131], ["Ga", 0.5, 0.0, 0.1131], ["Ga", 0.6667, 0.3333, 0.1131], ["Ga", 0.8333, 0.6667, 0.1131], ["Ga", 0.8333, 0.1667, 0.1131], ["N", 0.1667, 0.6667, 0.127], ["N", 0.3333, 1.0, 0.127], ["N", 0.1667, 0.1667, 0.127], ["N", 0.3333, 0.5, 0.127], ["N", 0.5, 0.8333, 0.127], ["N", 0.5, 0.3333, 0.127], ["N", 0.6667, 0.6667, 0.127], ["N", 0.8333, 1.0, 0.127], ["N", 0.6667, 0.1667, 0.127], ["N", 0.8333, 0.5, 0.127], ["N", 0.0, 0.8333, 0.127], ["N", 1.0, 0.3333, 0.127], ["Ga", 0.1667, 0.6667, 0.1696], ["Ga", 0.3333, 1.0, 0.1696], ["Ga", 0.1667, 0.1667, 0.1696], ["Ga", 0.3333, 0.5, 0.1696], ["Ga", 0.5, 0.8333, 0.1696], ["Ga", 0.5, 0.3333, 0.1696], ["Ga", 0.6667, 0.6667, 0.1696], ["Ga", 0.8333, 1.0, 0.1696], ["Ga", 0.6667, 0.1667, 0.1696], ["Ga", 0.8333, 0.5, 0.1696], ["Ga", 0.0, 0.8333, 0.1696], ["Ga", 1.0, 0.3333, 0.1696], ["N", 0.0, 0.5, 0.1836], ["N", 0.1667, 0.8333, 0.1836], ["N", 0.0, 0.0, 0.1836], ["N", 0.1667, 0.3333, 0.1836], ["N", 0.3333, 0.6667, 0.1836], ["N", 0.3333, 0.1667, 0.1836], ["N", 0.5, 0.5, 0.1836], ["N", 0.6667, 0.8333, 0.1836], ["N", 0.5, 0.0, 0.1836], ["N", 0.6667, 0.3333, 0.1836], ["N", 0.8333, 0.6667, 0.1836], ["N", 0.8333, 0.1667, 0.1836], ["Ga", 0.0, 0.5, 0.2262], ["Ga", 0.1667, 0.8333, 0.2262], ["Ga", 0.0, 0.0, 0.2262], ["Ga", 0.1667, 0.3333, 0.2262], ["Ga", 0.3333, 0.6667, 0.2262], ["Ga", 0.3333, 0.1667, 0.2262], ["Ga", 0.5, 0.5, 0.2262], ["Ga", 0.6667, 0.8333, 0.2262], ["Ga", 0.5, 0.0, 0.2262], ["Ga", 0.6667, 0.3333, 0.2262], ["Ga", 0.8333, 0.6667, 0.2262], ["Ga", 0.8333, 0.1667, 0.2262], ["N", 0.1667, 0.6667, 0.2401], ["N", 0.3333, 1.0, 0.2401], ["N", 0.1667, 0.1667, 0.2401], ["N", 0.3333, 0.5, 0.2401], ["N", 0.5, 0.8333, 0.2401], ["N", 0.5, 0.3333, 0.2401], ["N", 0.6667, 0.6667, 0.2401], ["N", 0.8333, 1.0, 0.2401], ["N", 0.6667, 0.1667, 0.2401], ["N", 0.8333, 0.5, 0.2401], ["N", 0.0, 0.8333, 0.2401], ["N", 1.0, 0.3333, 0.2401], ["H", 0.3333, 1.0, 0.2623], ["H", 0.1667, 0.1667, 0.2623], ["H", 0.3333, 0.5, 0.2623], ["H", 0.5, 0.8333, 0.2623], ["H", 0.6667, 0.6667, 0.2623], ["H", 0.6667, 0.1667, 0.2623], ["H", 0.8333, 0.5, 0.2623], ["H", 0.0, 0.8333, 0.2623], ["H", 1.0, 0.3333, 0.2623], ["O", 0.0981, 0.3298, 0.8], ["Ti", 0.1657, 0.9957, 0.673], ["O", 0.5508, 0.9882, 0.8085], ["Ti", 0.3892, 0.1959, 0.8443], ["O", 0.2774, 0.2548, 0.7651], ["O", 0.9396, 0.8056, 0.7858], ["O", 0.3004, 0.1211, 0.8103], ["O", 0.1226, 0.7286, 0.8671], ["O", 0.1743, 0.9758, 0.7528], ["O", 0.5437, 0.1707, 0.8501], ["O", 0.7041, 0.5943, 0.6977], ["O", 0.2374, 0.8845, 0.96], ["O", 0.2643, 0.7931, 0.7509], ["O", 0.0146, 0.0073, 0.9589], ["Ti", 0.3812, 0.8418, 0.7833], ["O", 0.8456, 0.1641, 0.9651], ["O", 0.5129, 0.3867, 0.8342], ["Ti", 0.3312, 0.3496, 0.6764], ["O", 0.0313, 0.5351, 0.8162], ["Sn", 0.2127, 0.6731, 0.8331], ["O", 0.6459, 0.8275, 0.9602], ["O", 0.0148, 0.0127, 0.6526], ["O", 0.339, 0.6822, 0.7986], ["O", 0.1205, 0.2922, 0.9578], ["O", 0.1489, 0.447, 0.9135], ["Ti", 0.2929, 0.161, 0.7363], ["Ti", 0.8445, 0.3475, 0.7295], ["O", 0.7381, 0.1686, 0.7475], ["O", 0.0382, 0.8776, 0.8348], ["Ti", 0.6708, 0.9911, 0.674], ["O", 0.5382, 0.936, 0.756], ["O", 0.3029, 0.6799, 0.6523], ["Ti", 0.859, 0.0938, 0.8787], ["O", 0.0956, 0.975, 0.9111], ["O", 0.2422, 0.2814, 0.8453], ["O", 0.816, 0.021, 0.6971], ["Ti", 0.1594, 0.5279, 0.6799], ["O", 0.9649, 0.5279, 0.9075], ["O", 0.2349, 0.8486, 0.8059], ["Ti", 0.4875, 0.8266, 0.8846], ["O", 0.0559, 0.1946, 0.8943], ["O", 0.1527, 0.3074, 0.6525], ["O", 0.3312, 0.2212, 0.9617], ["O", 0.8748, 0.6615, 0.6498], ["O", 0.882, 0.4807, 0.6956], ["O", 0.4573, 0.4595, 0.6513], ["Ti", 0.6628, 0.1148, 0.8402], ["Ti", 0.1928, 0.2351, 0.8042], ["Sn", 0.7041, 0.0223, 0.9392], ["O", 0.3919, 0.8024, 0.8528], ["O", 0.7824, 0.212, 0.8041], ["Sn", 0.9978, 0.1604, 0.6796], ["O", 0.3179, 0.3202, 0.9066], ["O", 0.4565, 0.1422, 0.7396], ["O", 0.9663, 0.6769, 0.7381], ["O", 0.3598, 0.6558, 0.9603], ["O", 0.9829, 0.4517, 0.9615], ["O", 0.4901, 0.9791, 0.6492], ["Ti", 0.8283, 0.3329, 0.6685], ["O", 0.3076, 0.1668, 0.6532], ["Ti", 0.5628, 0.0731, 0.7268], ["O", 0.3001, 0.7754, 0.9096], ["Ti", 0.3799, 0.9531, 0.9342], ["Ti", 0.8199, 0.5535, 0.8961], ["O", 0.2858, 0.9647, 0.6992], ["Ti", 0.6915, 0.5243, 0.8292], ["O", 0.6948, 0.197, 0.6964], ["O", 0.0521, 0.0632, 0.8004], ["O", 0.7929, 0.5111, 0.8584], ["O", 0.199, 0.5268, 0.8641], ["O", 0.1832, 0.6899, 0.6973], ["O", 0.0243, 0.8388, 0.695], ["Ti", 0.0995, 0.8849, 0.8725], ["Ti", 0.9863, 0.3299, 0.9376], ["O", 0.894, 0.9857, 0.8529], ["Ti", 0.8638, 0.8858, 0.82], ["Ti", 0.5016, 0.6571, 0.9427], ["Ti", 0.963, 0.3742, 0.7977], ["O", 0.0107, 0.4684, 0.6493], ["O", 0.7761, 0.948, 0.7934], ["Ti", 0.2079, 0.3529, 0.8812], ["O", 0.9638, 0.4159, 0.7587], ["O", 0.8492, 0.7235, 0.957], ["Ti", 0.9096, 0.8597, 0.9293], ["O", 0.202, 0.8752, 0.649], ["O", 0.8299, 0.1637, 0.6504], ["O", 0.2801, 0.4777, 0.6929], ["O", 0.849, 0.2178, 0.8557], ["O", 0.5267, 0.0048, 0.9627], ["O", 0.7791, 0.5075, 0.7968], ["O", 0.66, 0.8607, 0.6504], ["Ti", 0.8339, 0.6353, 0.7677], ["O", 0.4994, 0.6837, 0.9034], ["O", 0.623, 0.3123, 0.962], ["Ti", 0.5097, 0.3141, 0.9359], ["Ti", 0.3407, 0.8521, 0.6731], ["O", 0.8102, 0.9451, 0.9147], ["Ti", 0.8842, 0.6533, 0.6877], ["Ti", 0.1483, 0.8152, 0.7281], ["O", 0.9884, 0.3295, 0.6976], ["Ti", 0.1499, 0.6038, 0.8972], ["O", 0.6629, 0.6057, 0.7553], ["O", 0.5427, 0.9654, 0.9126], ["O", 0.7036, 0.3411, 0.6469], ["Ti", 0.6944, 0.0425, 0.7816], ["O", 0.166, 0.1489, 0.7007], ["O", 0.5066, 0.9192, 0.6991], ["Sn", 0.1707, 0.1619, 0.9333], ["O", 0.7282, 0.7063, 0.8282], ["O", 0.7197, 0.412, 0.739], ["O", 0.8325, 0.1966, 0.9133], ["O", 0.9021, 0.7487, 0.8961], ["Ti", 0.6073, 0.4767, 0.7263], ["O", 0.2651, 0.0397, 0.867], ["O", 0.4259, 0.1295, 0.922], ["O", 0.6459, 0.4456, 0.911], ["Ti", 0.1322, 0.9374, 0.7972], ["O", 0.6567, 0.977, 0.8656], ["O", 0.4266, 0.3423, 0.7114], ["O", 0.512, 0.5076, 0.9581]]}, "definitions": "The barrier for holes is the channel's valence edge less the insulator's, and that for electrons is the insulator's conduction edge less the channel's. By our own rule, the glass's valence edge passes over one filled level for every 20 anions, which in oxides usually puts it 0.2 to 0.7 eV under the highest, and with nitrogen can put it further. Its conduction edge passes over up to as many empty levels that are spread over fewer than ten atoms.", "run_times": ["r²SCAN and HSE06 on the channel's crystal (4 atoms): 11 s on 16 vCPUs (Intel Xeon).", "melt, quench and vibrations of the glass with PET-MAD, 6 runs (105 atoms): 926 to 996 s each on 4 vCPUs (Intel Xeon).", "r²SCAN relaxation of the glass in the DFT code, 6 runs (105 atoms): 192 to 433 s each on 16 vCPUs (AMD EPYC).", "levels of the glass in the DFT code, once with HSE06 and twice with dielectric-dependent PBE0, 6 runs (105 atoms): 382 to 717 s each on 16 vCPUs (AMD EPYC, Intel Xeon).", "melt and quench of the insulator on the channel with PET-MAD, 10 runs (288 atoms): 1,511 to 2,549 s each on 16 vCPUs (AMD EPYC).", "r²SCAN relaxation of the stack in the DFT code, 10 runs (378 atoms): 548 to 1,184 s each on 16 vCPUs (Intel Xeon)."]}